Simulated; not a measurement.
{"formula": "Y2Ir2Ga3", "space_group": "C2/m", "property": "Bader charges", "method": {"name": "r²SCAN, with Bader's analysis of the density", "program": "our DFT code", "known_error": "In our tests on over 100 crystals, our DFT code's and VASP's mean charges of an element differed by 0.01 e in the median, and by about 0.3 e at most, in perchlorates, where our DFT code's match a calculation with all the electrons."}, "notes": ["Sites are numbered by element in the order of the structure's list, and are given only where an element's atoms differ by 0.05 e or more.", "A Bader charge is not an oxidation state: in a salt it's usually smaller, and in an alloy it also counts how the atoms share the space.", "Our own script averages the atoms' charges, and gives any maximum of the density on a bond between two like atoms of a non-metal or metalloid to those atoms.", "Electrons between the atoms, as in an electride, count as an atom's unless the density has a maximum there.", "The values leave out spin–orbit coupling."], "structure": {"cell": {"a": 10.069, "b": 4.137, "c": 6.932, "beta": 114.18}, "sites": [["Y", "4i", 0.3514, 0, 0.2291], ["Ir", "4i", 0.3654, 0, 0.7981], ["Ga", "2a", 0, 0, 0], ["Ga", "4i", 0.1357, 0, 0.4445]], "relaxed_in": "r²SCAN", "starting_structure": "a calculated one from the Alexandria database"}, "values": {"mean_charges_e": {"Y": 1.7, "Ir": -1.75, "Ga": 0.04}, "charges_of_unlike_sites_e": {"Ga1": 0.25, "Ga2": -0.07}, "mean_basin_volumes_Å3": {"Y": 15.3, "Ir": 25.3, "Ga": 16.9}}, "ground_state": {"method": "r²SCAN", "program": "our DFT code", "energy_above_hull_meV_per_atom": 39, "magnetic_order": "none"}, "run_times": {"this_property": ["Our DFT code, r²SCAN single point with Bader charges (7 atoms, 720 k-points): 12 s on 16 vCPUs (AMD EPYC)."]}}